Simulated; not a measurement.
{"formula": "Al4SnSe7", "space_group": "Pc", "property": "point defect", "of": {"defect": "Fe on Al's site", "site": ["Al", "2a", 0.5041, 0.0722, 0.0025]}, "method": {"name": "r²SCAN+rVV10 supercell at one k-point, searched from several starting structures in PBEsol, corrected for its size, and set against HSE06's band edges", "program": "VASP 6.6.1, with our DFT code for the band edges and the permittivity, and pydefect 0.10.1 for the correction", "known_error": "Twenty-nine levels of Ti to Cu, nearly all in tetrahedral semiconductors, were 0.2 eV from measured ones on average, but both in gaps of over 3.5 eV were 0.8 too high; formation energies were 0.5 eV off for Schottky and Frenkel pairs, nearly all in halides, and a like calculation of neutral oxygen vacancies was 0.8 eV off."}, "notes": ["Charges from +1 to −3 were calculated, in a supercell of 48 atoms whose images lie 10.1 Å apart. There, at one mean-value k-point, away from Γ, VASP relaxed 30 defect structures with PBEsol, and then, with r²SCAN+rVV10, the best at each charge that the defect held. A relaxation stops, often at its first step in the second functional, once it is predicted to gain under 4 meV more in the first or 8 meV in the second, and that gain is counted. One that runs out of steps may have up to 50 meV left. The size correction (after Kumagai and Oba) uses a static permittivity of 7.3 to 19.4 by axis. Of three sites it is on the one that is lowest at a charge of −1, by 0.02 and 0.06 eV in PBEsol. Its other charges were started only there, and on another site its levels may differ. Of the four sites that Al has, only three were calculated.", "Where Fe has a partly filled d or f shell, its levels are less sure, since r²SCAN misplaces such a shell.", "The remaining notes are on the crystal's structure and ground state.", "The gap in r²SCAN+rVV10 is typically 20 to 30% too narrow, by our tests."], "caution": "Some of these results are doubtful; see the notes after them.", "values": {"host_band_gap_eV": 3.21, "stable_charges": [0, -1, -2], "further_charges_may_be_stable": true, "transition_levels": [{"charges": "0/-1", "above_valence_band_eV": 1.38, "below_conduction_band_eV": 1.83}, {"charges": "-1/-2", "above_valence_band_eV": 2.81, "below_conduction_band_eV": 0.4}], "formation_energy_with_fermi_level_at_valence_band_top_eV": {"0": 0.57, "-1": 1.95, "-2": 4.76, "-3": 8.14}, "formation_energy_with_fermi_level_in_mid_gap_eV": 0.35, "growth_for_these_energies": {"favours_the_defect": "most", "chemical_potentials_from_elements_at_0_K_eV": {"Fe": -0.42, "Al": -1.95}, "in_equilibrium_with": ["solid Fe₄Se₅ from our own calculations", "solid SnSe₂ from the Materials Project"]}, "unpaired_electrons": {"0": 5, "-1": 4, "-2": 3}, "capture_of_a_carrier": {"charge_before": 0, "captures": "electron", "zero_phonon_line_eV": 1.83, "relaxation_energy_eV": 0.35, "mean_phonon_energy_meV": 32, "huang_rhys_factor": 11.2, "classical_barrier_to_nonradiative_capture_eV": 1.54, "emission_peak_if_radiative_eV": 1.48, "emission_width_at_300_K_eV": 0.34}}, "structure": {"cell": {"a": 7.597, "b": 6.685, "c": 13.022, "beta": 106.45}, "sites": [["Al", "2a", 0, 0.0598, 0], ["Al", "2a", 0.2489, 0.4235, 0.5067], ["Al", "2a", 0.3708, 0.2467, 0.2404], ["Al", "2a", 0.5041, 0.0722, 0.0025], ["Sn", "2a", 0.8457, 0.3657, 0.1917], ["Se", "2a", 0.0914, 0.0582, 0.1922], ["Se", "2a", 0.2144, 0.2437, 0.9266], ["Se", "2a", 0.3669, 0.4165, 0.693], ["Se", "2a", 0.4807, 0.2654, 0.4364], ["Se", "2a", 0.6058, 0.053, 0.1946], ["Se", "2a", 0.7304, 0.2618, 0.9534], ["Se", "2a", 0.958, 0.2732, 0.4354]], "relaxed_in": "r²SCAN+rVV10", "starting_structure": "a guess, made by putting other elements into another crystal's structure, and relaxing or resizing it with learned potentials"}, "ground_state": {"method": "r²SCAN+rVV10", "program": "our DFT code", "energy_above_hull_meV_per_atom": 0, "magnetic_order": "none"}, "notes_on_the_results": {"notes": ["Aligned by the mean electrostatic potential, HSE06's valence-band top lies 0.26 eV below r²SCAN+rVV10's, and its conduction-band bottom 0.16 eV above r²SCAN+rVV10's, whose gap is 2.79 eV with the supercell's settings. These values leave out spin–orbit coupling, which narrows the ground state's gap by 0.07 eV. Unless it is said below, a deep level stays put while those edges move, so its depth changes by that edge's shift.", "At a charge of −1, with four unpaired electrons and 94% of the atoms' spin on one Fe, it has 4 Se at 2.43 to 2.47 Å, where Al had 4 Se at 2.36 to 2.43 Å. At a charge of −2, with three unpaired electrons and 95% of the atoms' spin on one Fe, it has 4 Se at 2.39 to 2.57 Å and 1 Sn at 2.71 Å, where Al had 4 Se at 2.36 to 2.43 Å, and lies 0.4 Å off the site, and one Sn atom has moved 0.7 Å towards the defect's site. At a charge of 0, with five unpaired electrons and 85% of the atoms' spin on one Fe, it has 4 Se at 2.36 to 2.43 Å, where Al had 4 Se at 2.36 to 2.43 Å. At a charge of +1, with four unpaired electrons and 83% of the atoms' spin on one Fe, it has 4 Se at 2.36 to 2.42 Å, where Al had 4 Se at 2.36 to 2.43 Å.", "At a charge of 0 the defect can capture an electron from the conduction-band bottom, which frees 1.83 eV. The atoms then move, by 3.5 amu^½ Å in mass-weighted distance, and give 0.35 eV to phonons, so the emission peaks at 1.48 eV. Of that relaxation, 0.16 eV is the correction for the cell's size, mostly for the ions' polarisation beyond it. The motion and its forces are only those within the cell. By the forces that set off that motion, the phonons' mean energy is 32 meV, and so the Huang–Rhys factor is 11. That makes the band 0.25 eV wide at half its height in the cold, and 0.34 eV at 300 K. The two states' parabolas cross 1.5 eV up, which is the classical barrier to capture without light. Any error in HSE06's gap passes into these energies. Stiff modes rule the phonons' mean energy, so the Huang–Rhys factor is a lower bound. This isn't the light of a transition within Fe's own d or f shells, which wasn't calculated. The electron is taken from its band's edge, though by this method it first traps itself in this crystal, by 0.16 eV, which would lower the zero-phonon line by as much. In our tests in GaN, this method's emission peaks were 0.15 to 0.9 eV too low.", "At a charge of +1, but for the move of the valence-band top to HSE06's, holes are bound hardly more deeply than in the perfect crystal, if at all, and may lie on the host. So that charge isn't counted. Whether a charge more positive than 0 is stable isn't known, since that turns on an energy that this method can't give.", "These numbers aren't settled, and are only for information. With the Fermi level at the valence-band top, the formation energy came out at 0.40 eV at a charge of +1. Counted from the valence-band top, the runs put the level (+1/0) at 0.18 eV.", "With the Fermi level less than 1.26 eV below the conduction-band bottom its energy is below zero, so it would form until it had pushed the Fermi level back.", "Only the nearest neighbours are listed, so longer bonds may be left out. HSE06 often makes so wide a gap too narrow, by a few tenths of an eV or, in the widest, by over 2 eV, so levels may lie further from one edge or both than is given, and one just inside the true gap may be missed. The edges' error also passes into the formation energies of charged states, and of those with a shallow or localised carrier."]}, "run_times": {"this_property": ["Our DFT code, r²SCAN single point (24 atoms, 18 k-points): 26 s on 4 vCPUs (AMD EPYC).", "Our DFT code, r²SCAN single point (24 atoms, 72 k-points): 26 s on 16 vCPUs (AMD EPYC).", "Our DFT code, r²SCAN single point with band energies, 5 runs (24 atoms): from 15 s (18 k-points, bands at 8 k-points) to 51 s (18 k-points, bands at 69 k-points) on 16 vCPUs (AMD EPYC), summing to 2.4 min.", "Our DFT code, HSE06 single point with band energies (24 atoms, 18 k-points, bands at 5 k-points): 4.8 min on 32 vCPUs (AMD EPYC).", "Our DFT code, r²SCAN DFPT Γ-point phonons, permittivity and Born charges with their ground state (24 atoms, 18 k-points, further k-points of its own for the field's response): 2.7 min on 16 vCPUs (AMD EPYC).", "Our DFT code, r²SCAN DFPT Γ-point phonons with their ground state (24 atoms, 60 k-points): 3.5 min on 16 vCPUs (AMD EPYC).", "pydefect, finite-size charge corrections, 33 runs: 2 to 3 s each on 4 vCPUs, summing to 68 s.", "Its runs, timed or not, include those on the perfect crystal, and any on an element, but not those behind its hull of competing phases."]}}